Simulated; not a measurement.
{"formula": "Cs", "space_group": "Im-3m", "property": "relaxed structure and ground state", "method": {"name": "r²SCAN", "program": "VASP 6.6.1", "in_general": "The crystal is relaxed with density functional theory in VASP, a plane-wave PAW code, using r²SCAN, a meta-GGA functional, with spin. DFT starts from a learned potential's guess (PET-MAD or PET-OMat) where that lies near the starting structure, and from the starting structure too where the guess goes far. A few collinear magnetic orders are tried wherever a moment survives, and the relaxation keeps the starting symmetry unless such an order lowers it. All this is at 0 K, for perfectly ordered crystals, without zero-point energy, spin–orbit coupling, a Hubbard U or long-range dispersion forces. VASP gives the energies, forces and stresses, and our own optimiser moves the atoms and the cell, with the stress corrected for the finite cutoff."}, "values": {"volume_Å3_per_atom": 123.52, "density_g_per_cm3": 1.79, "formation_energy_eV_per_atom": 0.004, "cohesive_energy_eV_per_atom": 0.68, "band_gap_eV": 0.0, "magnetic_order": "none"}, "structure": {"cell": {"a": 6.275}, "sites": [["Cs", "2a", 0, 0, 0]], "relaxed_in": "r²SCAN", "starting_structure": "a measured one from the Crystallography Open Database", "before_relaxation": {"space_group": "Im-3m", "cell": {"a": 6.067}, "sites": [["Cs", "2a", 0, 0, 0]]}}, "measured": ["Measured at 78 K: a = 6.067 Å (Barrett, Acta Crystallographica, 1956; COD 9011011). The relaxed volume is 10.6% larger."], "notes_on_the_results": {"notes": ["Relaxed Cs: space group Im-3m, 1 atom in the primitive cell, 123.52 Å³ per atom, 1.79 g/cm³", "Neighbours: Cs has 8 Cs at 5.43 Å [cube].", "Formation energy: 0.004 eV per atom, from bcc Cs (space group Im-3m).", "Magnetism: no moments. Weak ones appear on a coarse mesh of k-points, but not on the finest.", "Band gap (r²SCAN): none, so it is a metal. The density of states at the Fermi level, averaged over about 0.1 eV, is 1.20 per eV per atom."]}, "run_times": {"this_calculation": ["VASP, r²SCAN single point, 4 runs (1 atom, light settings): from 26 s (4×4×4 k-mesh, spin-polarised) to 64 s (7×7×7 k-mesh, spin-polarised) on 4 vCPUs (Intel Xeon), summing to 2.7 min.", "The learned potential PET-OMat, finite-difference Hessian to precondition DFT's relaxation, 4 runs (1 atom): 6 to 11 s each on 4 vCPUs (AMD EPYC), summing to 33 s.", "VASP, r²SCAN relaxation, 4 runs (1 atom, spin-polarised, 3 steps): from 3.2 min (8×8×8 k-mesh) to 13 min (10×10×10 k-mesh) on 4 vCPUs (Intel Xeon), summing to 32 min.", "VASP, r²SCAN single point with band energies (1 atom, 7×7×7 k-mesh, bands at 50 k-points): 75 s on 4 vCPUs (Intel Xeon).", "Together these used 2.4 vCPU-hours."]}}